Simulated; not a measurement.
{"formula": "Ag3AlTe4", "space_group": "I-42m", "property": "optical response and colour of a metal", "method": {"name": "r²SCAN+rVV10", "program": "dft", "known_error": "In our tests on 21 metals, its reflectance near 633 nm missed the measured one by 4 percentage points in the median, but by 19 to 28 in copper, TiN and AuAl₂, and in an earlier test by 38 in VN."}, "notes": ["The spectrum is that of independent particles, without local fields or spin–orbit coupling. The free electrons' damping isn't calculated, but taken as 0.1 eV. The transitions between bands are smeared by 0.1 eV, and their lifetimes, which would smooth peaks and dips, are left out.", "A reflectance is a flat surface's at normal incidence, and the colour is that of its mirror reflection in daylight. They and ε are means over polarisations. The film is free-standing and has that mean ε, and the sunlight is AM1.5G. The sphere is far smaller than the wavelength, and a value for a range is a mean over photon energy. The dip is the lowest clear local minimum from 390 to 750 nm, and its place is only rough.", "r²SCAN+rVV10 puts the filled d bands of Ag too high, so any transitions from them begin too low, in a true metal by some tenths of an eV.", "The lowest plasmon is taken as the first energy at which ε₁ rises through zero with an ε₂ under 2, or under 5 if that zero is sharp. The strongest peak of energy loss can lie far higher."], "values": {"unscreened_plasma_energy_of_free_electrons_eV": 2.95, "polarisation_of_plasmon_and_onset": "none, as they are those of the mean ε", "lowest_plasmon_eV": 1.91, "interband_onset_eV": null, "width_of_clear_window_above_plasmon_eV": 0.0, "reflectance_percent": {"450 nm": 15, "550 nm": 6, "633 nm": 12, "650 nm": 19}, "permittivity_at_633_nm": {"ε1": 0.37, "ε2": 1.2}, "dip_in_reflectance": {"wavelength_nm": 580, "reflectance_percent": 5}, "interband_ε2": {"0.5 eV": 39, "0.75 eV": 25, "1 eV": 9.3, "1.25 eV": 4.1, "1.5 eV": 2.6, "2 eV": 0.96, "3 eV": 1.2, "5 eV": 11}, "colour_CIELAB": {"L*": 32, "a*": 18, "b*": -23, "C*": 29}, "sunlight_absorbed_by_an_opaque_piece_percent": 58, "daylight_through_a_10_nm_film_percent": 91, "width_of_hyperbolic_range_eV": 0.0, "absorption_of_a_small_sphere_in_water_um2_per_um3": {"400 to 700 nm": 7.5, "700 to 1350 nm": 29}, "mean_interband_ε2_from_800_to_2500_nm": 14}, "structure": {"cell": {"a": 6.186, "c": 12.697}, "sites": [["Ag", "2a", 0, 0, 0], ["Ag", "4d", 0, 0.5, 0.25], ["Al", "2b", 0, 0, 0.5], ["Te", "8i", 0.2423, 0.2423, 0.3791]], "relaxed_in": "r²SCAN+rVV10", "starting_structure": "a calculated one from the Alexandria database"}, "ground_state": {"method": "r²SCAN+rVV10", "program": "dft", "energy_above_hull_meV_per_atom": 88, "magnetic_order": "none"}, "notes_on_the_results": {"notes": ["The free electrons' plasma energy is 2.95 eV (2.9 across c and 3.0 along c). With the transitions between bands, the lowest plasmon lies at 1.91 eV, where the mean ε₁ rises through zero and ε₂, with the free electrons' part, is 1.3. By axis, the lowest plasmons are: 1.94 eV across c and 1.89 eV along c.", "Up to 8 eV, the mean ε₂ of the transitions between bands has a local peak of 13 at 4.8 eV. It is already over 1 at 0.3 eV, the lowest energy that is looked at, so no onset is given. But it falls under 1 higher up. Counting only energies below 5 eV, it stays there longest from 1.99 eV, and that stretch ends at 2.97 eV. It is over 1 at the plasmon, so no clear window, in which it would stay under 1, opens there.", "At 633 nm, by axis, ε is 0.15 + 1.3i across c and 0.80 + 0.87i along c. Depending on the polarisation, it reflects 15% across c and 5% along c, a contrast of 10 points.", "Between 0.5 and 5 eV, a small sphere of it in water absorbs with its most prominent peak at 1.58 eV, where its cross-section for each volume is 59 μm² per μm³ and ε is −3.2 + 2.3i for the polarisation that absorbs most. The sphere's plasmon needs ε₁ near −3.5 and a small ε₂.", "From 4.87 eV to 5.10 eV, ε₁ is negative for one polarisation and positive for another. But to count as hyperbolic it has to be larger in size than ε₂ in both, and no such range is 0.05 eV wide. Within that stretch it comes nearest at 5.00 eV, where ε is 0.92 + 11i across c and −0.55 + 9.4i along c."]}, "run_times": {"this_property": ["r²SCAN+rVV10 single point with independent-particle optics (8 atoms, 245 k-points, 129 bands, k·p interpolation between the k-points): 2.7 min on 4 vCPUs (Intel Xeon)."]}}